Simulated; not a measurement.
{"formula": "SnB5O7F3", "space_group": "Cmc2_1", "property": "piezoelectric response", "method": {"name": "r²SCAN, from the Berry phases and stresses of strained cells, the Born charges and the vibrations at Γ, at 0 K", "program": "dft", "known_error": "In our tests of r²SCAN on three crystals like wurtzite, d₃₃ was 2 to 20% from the measured one, and a soft crystal's coefficients, or those whose electrons' and atoms' parts largely cancel, can be much further off."}, "notes": ["The coefficients are the independent ones of one domain, in Voigt's notation, with x along a and y in the plane of a and b. e is for a held strain, and d for a free crystal. Both change sign in the inverted crystal.", "The values leave out spin–orbit coupling.", "The remaining notes are on the crystal's structure and ground state.", "The gap in r²SCAN is typically 20 to 30% too narrow, by our tests.", "With spin–orbit coupling a gap in r²SCAN is usually too narrow, so it needn't be nearer the real one than the gap without."], "caution": "Some of these results are doubtful; see the notes after them.", "structure": {"cell": {"a": 9.973, "b": 8.668, "c": 8.098}, "sites": [["Sn", "4a", 0, 0.2233, 0], ["B", "4a", 0, 0.1804, 0.3765], ["B", "8b", 0.136, 0.359, 0.5698], ["B", "8b", 0.2347, 0.2423, 0.312], ["O", "4a", 0, 0.3157, 0.4905], ["O", "8b", 0.1146, 0.1769, 0.2684], ["O", "8b", 0.1515, 0.2759, 0.7227], ["O", "8b", 0.2436, 0.3249, 0.4549], ["F", "4a", 0, 0.0459, 0.4816], ["F", "8b", 0.134, 0.4811, 0.099]], "relaxed_in": "r²SCAN", "starting_structure": "a guess, made by putting other elements into another crystal's structure, and relaxing or resizing it with learned potentials"}, "values": {"largest_longitudinal_e_C_per_m2": null, "largest_longitudinal_d_pC_per_N": null, "largest_shear_d_pC_per_N": null, "size_of_hydrostatic_d_pC_per_N": null, "largest_longitudinal_g_mV_m_per_N": null, "largest_thickness_coupling_k2_percent": null, "largest_shear_thickness_coupling_k2_percent": null, "largest_clamped_film_e31f_C_per_m2": null, "largest_harvesting_figure_GPa": null, "e_C_per_m2": null, "d_pC_per_N": null}, "ground_state": {"method": "r²SCAN", "program": "dft", "energy_above_hull_meV_per_atom": 0, "magnetic_order": "none"}, "notes_on_the_results": {"notes": ["The numbers that follow are only as calculated, and are too unsure to count as results. A small error in the forces would change the coefficients e by more than a quarter, mostly through the vibration at 41 cm⁻¹. That vibration's kinetic energy is 34% Sn, 30% O, 26% F and 11% B.", "Piezoelectric stress coefficients, with x along a and y in the plane of a and b: e₁₅ = −1.10, e₂₄ = −0.03, e₃₁ = 0.00, e₃₂ = 0.09 and e₃₃ = 0.66 C/m². Strain coefficients, for a free crystal, as calculated but too unsure to count: d₁₅ = −13.0, d₂₄ = −3.5, d₃₁ = −2.1, d₃₂ = −1.5 and d₃₃ = 12.6 pC/N.", "Elastic constants, with the atoms free and no field: C₁₁ = 173, C₁₂ = 9.3, C₁₃ = 30.0, C₂₂ = 64.9, C₂₃ = 16.4, C₃₃ = 59.1, C₄₄ = 9.3, C₅₅ = 84.4 and C₆₆ = 7.6 GPa.", "The longitudinal e is largest in size along (x, y, z) = (0.86, 0.00, 0.51), at −0.74 C/m². Of that, +0.39 comes from the electrons with the atoms held, and −1.13 from the atoms' shifts, to which the vibration at 41 cm⁻¹ (34% Sn, 30% O, 26% F and 11% B, by kinetic energy) gives −1.01.", "A plate's most nearly longitudinal thickness vibration has a coupling k² of up to 5.7%, with the plate's normal along (x, y, z) = (0.24, 0.00, 0.97). Along it, the stiffness against stretching is 74 GPa. A shear thickness vibration's k² is up to 5.7%, with the normal along (x, y, z) = (0.24, 0.00, 0.97). Its motion is along (x, y, z) = (−0.52, 0.00, 0.86), with an e of 0.61 C/m² in size and a stiffness at zero field of 44.6 GPa.", "In a film that its substrate holds in the plane, the transverse coefficient e₃₁,f, which is the charge on its faces for a stretch in the plane, is up to 1.08 C/m² in size, with the film's normal along (x, y, z) = (0.69, 0.00, 0.73). With that normal, e₃₁,f is +1.08 C/m² for a stretch along (x, y, z) = (0.73, 0.00, −0.69), against +0.08 for one across that. Of the +1.08, −0.35 comes from the electrons with the atoms held, and +1.43 from the atoms' shifts, to which the vibration at 41 cm⁻¹ (34% Sn, 30% O, 26% F and 11% B, by kinetic energy) gives +0.75. The harvesting figure e₃₁,f²/ε is up to 5.1 GPa, with the normal along (x, y, z) = (0.66, 0.00, 0.75), where e₃₁,f is 1.07 C/m² in size.", "In size, the largest longitudinal d is 12.6 pC/N, along c. The largest voltage coefficient g of a plate with electrodes on its faces, which is d over the free crystal's permittivity, both along its normal, is 96.6 mV m/N, along c. The largest shear coefficient of any cut is 14.2 pC/N in size, with the field along (x, y, z) = (0.50, 0.00, 0.86), and the shear in a plane that contains the field. The hydrostatic coefficient, which is the polarisation that an equal pressure on all sides gives, is 9.0 pC/N in size. For a field along the polar axis, in whichever sense gives the larger result, the least of the three principal strain coefficients is −2.1 pC/N."]}, "run_times": {"this_property": ["r²SCAN DFPT Γ-point phonons, permittivity and Born charges with their ground state (32 atoms, 32 k-points, further k-points of its own for the field's response): 89 s on 16 vCPUs (Intel Xeon).", "r²SCAN single point with Berry-phase polarisation, 4 runs (32 atoms, 48 k-points): 20 to 25 s each on 4 vCPUs (Intel Xeon), summing to 92 s.", "r²SCAN single point with Berry-phase polarisation, 3 runs (32 atoms, 48 k-points): 7 to 11 s each on 16 vCPUs (Intel Xeon), summing to 27 s.", "Together these used 37 vCPU-minutes."]}}